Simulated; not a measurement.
{"formula": "Li7NbO6", "space_group": "R3", "property": "point defect", "of": {"defect": "F on O's site", "site": ["O", "9b", 0.0486, 0.6771, 0.095]}, "method": {"name": "r²SCAN supercell at one k-point, searched from several starting structures in PBEsol, corrected for its size, and set against HSE06's band edges", "program": "VASP 6.6.1, with our DFT code for the band edges and the permittivity, our DFT code for the search for higher spins, and pydefect 0.10.1 for the correction"}, "notes": ["Charges from +1 to −1 were calculated, in a supercell of 84 atoms whose images lie 9.7 Å apart. There, at one mean-value k-point, away from Γ, VASP relaxed eleven defect structures with PBEsol, and then, with r²SCAN, the best at each charge that the defect held. A relaxation stops, often at its first step in the second functional, once it is predicted to gain under 4 meV more in the first or 8 meV in the second, and that gain is counted. One that runs out of steps may have up to 50 meV left. The size correction (after Kumagai and Oba) uses a static permittivity of 12.5 to 15.8 by axis. Of two sites it is on the one that is lowest at a charge of +1, by 0.02 eV in PBEsol. Its other charges were started only there, and on another site its levels may differ.", "Only the nearest neighbours are listed, so longer bonds may be left out. In such a compound of Nb, HSE06's gap may be too wide as well as too narrow, and the levels' depths err with it. The edges' error also passes into the formation energies of charged states, and of those with a shallow or localised carrier.", "The remaining notes are on the crystal's structure and ground state.", "In a wide-gap oxide of Ti, V, Nb, Ta, Mo or W, the gap in r²SCAN is typically 0 to 15% below the measured edge of absorption, by our tests."], "caution": "Some of these results are doubtful; see the notes after them.", "values": {"host_band_gap_eV": 5.36, "stable_charges": [1, 0], "further_charges_may_be_stable": true, "transition_levels": [{"charges": "+1/0", "above_valence_band_eV": 4.34, "below_conduction_band_eV": 1.02}], "formation_energy_with_fermi_level_at_valence_band_top_eV": {"+1": -3.03, "0": 1.3}, "formation_energy_with_fermi_level_in_mid_gap_eV": -0.35, "growth_for_these_energies": {"favours_the_defect": "most", "chemical_potentials_from_elements_at_0_K_eV": {"F": -5.75, "O": -4.77}, "in_equilibrium_with": ["the phases into which the crystal would decompose, in its place", "solid Li₂O from the Materials Project", "solid Li₈Nb₂O₉ from the Materials Project", "solid LiF from the Materials Project", "solid LiNbO₂ from the Materials Project"]}, "unpaired_electrons": {"+1": 0, "0": 1}, "capture_of_a_carrier": {"charge_before": 0, "captures": "hole", "zero_phonon_line_eV": 4.34, "relaxation_energy_eV": null, "mean_phonon_energy_meV": null, "huang_rhys_factor": null, "classical_barrier_to_nonradiative_capture_eV": null, "emission_peak_if_radiative_eV": null, "emission_width_at_300_K_eV": null}}, "structure": {"cell": {"a": 5.516, "c": 14.576}, "sites": [["Li", "3a", 0, 0, 0], ["Li", "9b", 0.0065, 0.3886, 0.4619], ["Li", "9b", 0.0151, 0.7278, 0.5645], ["Nb", "3a", 0, 0, 0.3477], ["O", "9b", 0.0486, 0.6771, 0.095], ["O", "9b", 0.0549, 0.3531, 0.932]], "relaxed_in": "r²SCAN", "starting_structure": "a calculated one from the Materials Project"}, "ground_state": {"method": "r²SCAN", "program": "our DFT code", "energy_above_hull_meV_per_atom": 39, "magnetic_order": "none"}, "notes_on_the_results": {"notes": ["The perfect crystal gains by a distortion that a defect or a carrier set off in another calculation, so it is probably unstable at 0 K, and these numbers are for the undistorted form.", "Aligned by the mean electrostatic potential, HSE06's valence-band top lies 0.77 eV below r²SCAN's, and its conduction-band bottom 0.41 eV above r²SCAN's, whose gap is 4.19 eV with the supercell's settings. Unless it is said below, a deep level stays put while those edges move, so its depth changes by that edge's shift.", "It isn't clear whether one of its orbitals shifts with a band edge from r²SCAN to HSE06, which leaves its acceptor level (between 4.87 and 5.36 eV above the valence-band top) unsettled.", "At a charge of +1, it has 4 Li at 1.83 to 2.00 Å and 1 Nb at 2.34 Å, where O had 4 Li at 1.86 to 2.00 Å and 1 Nb at 1.98 Å. At a charge of 0, with one unpaired electron and 85% of the atoms' spin on one Nb, it has 4 Li at 1.81 to 2.02 Å and 1 Nb at 2.34 Å, where O had 4 Li at 1.86 to 2.00 Å and 1 Nb at 1.98 Å.", "These energies put the crystal 39 meV per atom above its competing phases of other formulas, so it is taken as level with them, which narrows the chemical potentials' range or fixes them.", "Where a closed shell's last filled and first empty orbitals lay close in energy and were at least partly localised, our DFT code relaxed it in r²SCAN both without spin and as a triplet. For the charge of −1, where they lay 0.04 eV apart, the triplet was then relaxed in VASP too, and there it lies 0.85 eV lower than the closed shell once the spread carriers have moved with the band edges (0.44 eV lower before), and so takes its place. No state with opposed spins and no net moment was sought.", "At a charge of 0 the defect can capture a hole from the valence-band top, which frees 4.34 eV. The energy that the atoms then give to phonons is too sensitive to the small forces that were left on the initial structure, so it isn't given, and nor is what follows from it. Any error in HSE06's gap passes into these energies. The hole is taken from its band's edge, though by this method it first traps itself in this crystal, by 0.87 eV, which would lower the zero-phonon line by as much.", "At a charge of −1 the extra electrons spread widely from each of the search's usual starting structures that settled in PBEsol, whose conduction band lies too low. A DX centre isn't ruled out.", "These further numbers aren't settled. A state at a charge of −1 isn't counted, since a carrier is too loosely held for this method to be trusted on its energy. If it is counted, then by r²SCAN's own states, at +1, 0 and −1, (0/−1) lies 0.08 eV below the conduction-band bottom. A carrier in a wide orbital is counted from its band edge there, and moves with it from r²SCAN to HSE06. The energy of so spread an electron depends on the cell. At its one k-point, the perfect crystal's lowest empty level lies 0.00 eV above the conduction-band bottom.", "F₂ and O₂ are taken as no richer than at 1000 K and 1 bar, and all else is at 0 K. With the Fermi level less than 3.03 eV above the valence-band top its energy is below zero, so it would form until it had pushed the Fermi level back."], "on_the_method": {"known_error": "Twenty donors' levels were 0.15 eV from measured ones on average, but the seven deeper than 0.1 eV were 0.4 off and the worst 1.4; formation energies were 0.5 eV off for Schottky and Frenkel pairs, nearly all in halides, and a like calculation of neutral oxygen vacancies was 0.8 eV off."}}, "run_times": {"this_property": ["Our DFT code, r²SCAN single point (14 atoms, 4×4×4 k-mesh): 5 s on 4 vCPUs (Intel Xeon Platinum 8124M).", "Our DFT code, HSE06 single point with band energies (14 atoms, 50 k-points, bands at 4 k-points): 50 s on 16 vCPUs (Intel Xeon).", "Our DFT code, r²SCAN single point with band energies (14 atoms, 196 k-points, bands at 4 k-points): 6 s on 4 vCPUs (AMD EPYC 9R45).", "Our DFT code, r²SCAN DFPT Γ-point phonons, permittivity and Born charges with their ground state (14 atoms, 4×4×4 k-mesh, further k-points of its own for the field's response): 20 s on 16 vCPUs (AMD EPYC).", "pydefect, finite-size charge corrections, 15 runs: 1 to 5 s each on 4 vCPUs (AMD EPYC), summing to 38 s.", "Our DFT code, r²SCAN relaxation of a supercell's atoms, to compare its spins, 2 runs (84 atoms, 1 k-point): 53 s (2 steps) and 8.2 min (spin-polarised, 10 steps) on 4 vCPUs (Intel Xeon).", "Its runs, timed or not, include those on the perfect crystal, and any on an element, but not those behind its hull of competing phases."]}}